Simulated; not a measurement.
{"formula": "Ni5Pt3", "space_group": "P4/mmm", "property": "plasma frequency and Fermi velocity", "method": {"name": "r²SCAN", "program": "The DFT code and BoltzTraP2 26.3.1", "known_error": "In our tests on 28 metals, its plasma frequencies missed the measured ones by 13% in the median and were mostly too high, most of all in the magnets Fe and FeSn, at 1.7 and 2.6 times the measured."}, "notes": ["BoltzTraP2 interpolated the bands from 3330 irreducible k-points. The sums over the Fermi surface are at 300 K, without spin–orbit coupling. The plasma frequency is Drude's, unscreened. All electrons are taken to have one mean free path λ, which isn't calculated. Correlations that make electrons heavier are left out.", "These are the figures of the magnetic order that is given, and can change much with that order.", "The remaining notes are on the crystal's structure and ground state.", "r²SCAN can give a metal moments that are too large, or that the real one lacks, and can choose the wrong order."], "caution": "The crystal's structure or ground state is in some doubt; see the notes after the results.", "structure": {"cell": {"a": 2.68, "c": 13.931}, "sites": [["Ni", "1a", 0, 0, 0], ["Ni", "2g", 0, 0, 0.2601], ["Ni", "2h", 0.5, 0.5, 0.37], ["Pt", "1b", 0, 0, 0.5], ["Pt", "2h", 0.5, 0.5, 0.1299]], "relaxed_in": "r²SCAN", "starting_structure": "a calculated one from the Alexandria database"}, "values": {"plasma_frequency_eV": 6.58, "rms_fermi_velocity_1e5_m_per_s": 4.32, "resistivity_times_mean_free_path_1e-16_ohm_m2": 6.41, "lowest_plasma_frequency_eV": 5.78, "highest_plasma_frequency_eV": 6.95, "resistivity_times_mean_free_path_along_best_axis_1e-16_ohm_m2": 5.64, "resistivity_times_mean_free_path_along_worst_axis_1e-16_ohm_m2": 8.84, "spin_polarisation_of_current_percent": 31}, "ground_state": {"method": "r²SCAN", "program": "dft", "energy_above_hull_meV_per_atom": 37, "magnetic_order": "ferromagnetic"}, "notes_on_the_results": {"notes": ["The plasma frequency is 6.95 eV in the ab plane and 5.78 along c, with a root mean square of 6.58.", "The resistivity times λ is 5.64 × 10⁻¹⁶ Ω m² in the ab plane and 8.84 along c, with a harmonic mean of 6.41.", "The mean plasma frequency is 5.33 eV for the majority spin and 3.86 eV for the minority spin, which add in squares. In these sums the two spins have 0.18 and 0.93 states per eV and atom, with root-mean-square velocities of 8.63 and 2.77 × 10⁵ m/s. With one relaxation time, the current's spin polarisation is 31%, in favour of the majority spin.", "The remaining notes are on the crystal's structure and ground state.", "Another structure of this formula, one from Alexandria in space group Cmmm, lies 23 meV per atom below the crystal."]}, "run_times": {"this_property": ["r²SCAN single point with band energies, 19 runs (8 atoms, 900 k-points, spin-polarised): from 17 s (bands at 98 k-points) to 33 s (bands at 320 k-points) on 16 vCPUs (AMD EPYC), summing to 8.2 min.", "BoltzTraP2, band interpolation and Boltzmann transport, 4 runs (8 atoms, 29 bands): from 41 s (210 irreducible k-points) to 65 s (98 irreducible k-points) on 4 vCPUs (Intel Xeon), summing to 3.5 min.", "BoltzTraP2, band interpolation and Boltzmann transport (8 atoms, 29 bands, 3,330 irreducible k-points): 1.9 min on 32 vCPUs (AMD EPYC).", "Together these used 3.4 vCPU-hours."]}}